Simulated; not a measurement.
{"formula": "CuAlTe2", "space_group": "I-42d", "property": "point defect", "of": {"defect": "Al vacancy"}, "method": {"name": "HSE06 supercell at one k-point, with the atoms held where r²SCAN+rVV10 left them after a search in PBEsol, and corrected for its size", "program": "VASP 6.6.1, with our DFT code for the band gap and the permittivities, and pydefect 0.10.1 for the correction", "known_error": "This sort of defect wasn't checked systematically, but donors' levels deeper than 0.1 eV were 0.3 eV from measured ones on average, and anion vacancies' 0.5 eV."}, "notes": ["Charges from +1 to −3 were calculated, in a supercell of 48 atoms whose images lie 11.2 Å apart. There, at one mean-value k-point, away from Γ, VASP relaxed 24 defect structures with PBEsol, and then, with r²SCAN+rVV10, the best at each charge that the defect held. A relaxation stops, often at its first step in the second functional, once it is predicted to gain under 4 meV more in the first or 8 meV in the second, and that gain is counted. One that runs out of steps may have up to 50 meV left. The size correction (after Kumagai and Oba) uses a static permittivity of 9.9 to 10.3 by axis.", "At a charge of −1 or above, the vacancy's holes can bond the anions around it in many ways. So further starting structures brought those anions together, or moved one towards the empty site. The most promising new structures, if any, were also relaxed in r²SCAN+rVV10, and count where it finds them clearly lower. A still lower one isn't ruled out.", "Each charge's spin was chosen at a k-point that splits degenerate levels, and in PBEsol unless another came close there, so a higher one may be the true one.", "The remaining notes are on the crystal's structure and ground state.", "r²SCAN+rVV10 puts Cu's and Ag's filled d levels too high, so such a compound's gap is typically 0.6 to 1.1 eV too narrow, and can close.", "With spin–orbit coupling a gap in r²SCAN+rVV10 is usually too narrow, so it needn't be nearer the real one than the gap without."], "caution": "Some of these results are doubtful; see the notes after them.", "structure": {"cell": {"a": 6.014, "c": 11.955}, "sites": [["Cu", "4a", 0, 0, 0], ["Al", "4b", 0, 0, 0.5], ["Te", "8d", 0.2408, 0.25, 0.125]], "relaxed_in": "r²SCAN+rVV10", "starting_structure": "a calculated one from the Materials Project"}, "values": {"host_band_gap_eV": 2.26, "stable_charges": [0, -1, -2, -3], "transition_levels": [{"charges": "0/-1", "above_valence_band_eV": null, "below_conduction_band_eV": null}, {"charges": "-1/-2", "above_valence_band_eV": null, "below_conduction_band_eV": null}, {"charges": "-2/-3", "above_valence_band_eV": null, "below_conduction_band_eV": null}]}, "ground_state": {"method": "r²SCAN+rVV10", "program": "our DFT code", "energy_above_hull_meV_per_atom": 0, "magnetic_order": "none"}, "notes_on_the_results": {"notes": ["VASP then ran HSE06 on five of the defect's structures and on the perfect cell, with the atoms held. Those are the states that were stable in r²SCAN or might become so, and the hybrid hasn't tested any other charge. The valence-band top is the perfect cell's highest level, moved by r²SCAN's step from its k-point to the true top, and the gap of 2.3 eV is HSE06's by our DFT code. These values leave out spin–orbit coupling, which narrows the ground state's gap by 0.16 eV.", "A carrier is widely spread in the hybrid. In so small a cell its exchange with itself and the size correction then make its level too deep, so that isn't settled. In our tests such acceptors came out 0.15 to 0.35 eV deeper than measured.", "As the Fermi level rises through the gap, the defect's charge goes from 0 to −1, then −2, then −3. (0/−1) isn't settled, and came out 0.26 eV above the valence-band top and 2.00 eV below the conduction-band bottom. (−1/−2) isn't settled, and came out 0.68 eV above the valence-band top and 1.58 eV below the conduction-band bottom. (−2/−3) isn't settled, and came out 1.11 eV above the valence-band top and 1.15 eV below the conduction-band bottom. No positive state was found to be stable in the gap (though the crossing (+1/0) lies only 0.11 eV inside the valence band).", "Counting from the valence-band top, the study from r²SCAN+rVV10's energies, in the same gap, has (0/−1) at 0.16 eV; (−1/−2) at 0.46 eV; (−2/−3) at 0.89 eV. Not all of that study's levels are settled.", "At a charge of −3, its 4 nearest Te (at first 2.63 Å away) move about 0.15 Å inwards. At a charge of −2, with one unpaired electron and 38% of the atoms' spin on two Te, its 4 nearest Te (at first 2.63 Å away) move about 0.15 Å inwards. At a charge of −1, with two unpaired electrons and 45% of the atoms' spin on four Te, its 4 nearest Te (at first 2.63 Å away) move about 0.15 Å inwards. At a charge of 0, with one unpaired electron, its 4 nearest Te (at first 2.63 Å away) move about 0.15 Å inwards.", "At a charge of 0, −1 and −2 a carrier has a wide orbital, which in so small a cell gains up to 0.10 eV too much by exchange with itself, so it may be bound that much less."]}, "run_times": {"this_property": ["Our DFT code, r²SCAN single point, 2 runs (8 atoms): 8 s (75 k-points) and 12 s (200 k-points) on 4 vCPUs (AMD EPYC).", "Our DFT code, r²SCAN single point with band energies, 3 runs (8 atoms): from 6 s (5×5×5 k-mesh, bands at 4 k-points) to 10 s (75 k-points, bands at 49 k-points) on 4 vCPUs (AMD EPYC), summing to 23 s.", "Our DFT code, HSE06 single point with band energies (8 atoms, 75 k-points, bands at 4 k-points): 73 s on 16 vCPUs (AMD EPYC).", "Our DFT code, r²SCAN DFPT Γ-point phonons, permittivity and Born charges with their ground state (8 atoms, 75 k-points, 7×7×7 k-mesh for the density and further k-points of its own for the field's response): 46 s on 16 vCPUs (AMD EPYC).", "pydefect, finite-size charge corrections, 30 runs: 2 to 4 s each on 4 vCPUs, summing to 65 s.", "Its runs, timed or not, include those on the perfect crystal, and the semilocal search for the defect's structures."]}}